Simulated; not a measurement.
{"series": "Guests put into the same voids of amorphous Ru₇₀Ta₃₀, in which only the guest changes", "guest": "V", "host": "amorphous Ru₇₀Ta₃₀", "what": "One extra V atom, put in turn into each cell's roomiest void and the roomiest that lies 4.5 Å or more from that, and the lowest way that was found out of the place in which it comes to rest. That can be the site of a host atom, which it has pushed away. These are single hops, often uphill or with neighbours moving too, and not a path across the film.", "method": "Plane-wave PAW DFT in our DFT code, in neutral cells at the host's own lattice, with a Gaussian smearing of 0.1 eV and no vibrational terms. r²SCAN relaxed the atoms to about 0.025 eV/Å, and ran climbing-image elastic bands to 0.06, at the one k-point (¼, ¼, ¼) and without the program's default test that a top has only one unstable direction. Its energies are single points with a search for lower electronic states, on a shifted 2×2×2 mesh, with a smooth cutoff centred on 510 eV, and are extrapolated to no smearing. PBEsol and RPBE have the same structures, scaled to the host's volume in that functional, with no relaxation or search of their own, so a very low barrier can come out negative. They start from r²SCAN's state, or for a foreign guest from V to Ni afresh, with a moment on it.", "search": "The learned potential PET-MAD-S 1.6 let the guest fall, up to six times, to any lower state that it found within 2 Å or behind a barrier under 0.3 eV. It then pulled it in up to 16 directions until it rested in a well 2 Å or more away, and relaxed up to six of those paths. r²SCAN ran up to four of the lowest. From r²SCAN's start, another learned potential then made bands to up to 32 points around the guest, and r²SCAN ran up to three of the lowest. Where r²SCAN met a lower start, both searches proposed again from there, for up to six rounds in all. r²SCAN's lowest band from the last start that moves the guest 1.8 Å or more is given, with any that ends in a well preferred.", "definitions": "The solution energy is the cell's with the guest, less the host's and that of an atom of the guest's element. Where the host relaxed to a lower state once the guest was taken out, that state is the reference (host_settled_by_eV). The barrier is the path's top over its start, and the top over the element is the sum of those two. Any settling of the glass along the path counts in its top and end. An element's reference is its crystal, relaxed in each functional: body-centred cubic V. A rate is (kT/h) exp(−barrier/kT), with that prefactor assumed, for a guest that is already at the start. It ignores the hop back, and so is no rate of diffusion. Neighbours lie within 0.45 Å of the sum of the two covalent radii. Charges and volumes are Bader's, and are null where the program warned of unstable basins at or beside the guest, and for Be, whose charges proved erratic. Moments are Hirshfeld's, and in a host that is otherwise no magnet a small one on the cell alone may be an artefact. atoms_near lists those within 3.6 Å of the guest, by their x, y and z from it in Å. band is at the one k-point, and gives each image's distance of the guest from its start in Å, and its energy in eV. Of the other bands, an unfinished one was usually stopped as too high, so its top is no saddle, and one to no well ends under 0.05 eV below its top. band's_warnings are the program's own codes. estimated_change_at_a_relaxed_volume_eV comes from the pressures and the bulk modulus, and isn't included in any value.", "lab_check": "This missed its check. In 16 scored cases in glasses of metals alone, the main method's mean barrier was on average 48% from the measured activation energy of diffusion (Hahn et al., 1987; Dörner and Mehrer, 1991; Sharma et al., 1994; Faupel et al., 2003; Rigoni et al., 2024), and too low in all, where our mark was 20%. So these single hops' barriers and rates shouldn't be taken for those of long-range diffusion. Changes between guests in one glass were off by a mean of 0.18 eV, or 65% of their measured size, and 8 of the 8 over 0.3 eV had the right sign. Ag's mean barrier in CuZr was 32% over a doubtful measurement that we had set aside beforehand. No solution energy was checked.", "known_errors": "Sites differ, so in nitrides and carbides a case's mean solution energy has a standard error of about 0.24 eV (34% of its typical size), and its mean barrier one of 0.23 eV (18%). In other hosts those are 0.16 eV (26%) and 0.18 eV (16%). A missed path leaves a barrier too high, and a missed site leaves a solution energy too high and usually its barrier too low. A settling of the glass that no run exposed counts as binding, and leaves a solution energy too low. The later rounds of the search lowered the first round's top by over 0.1 eV in 161 of 791 voids. In 5% of hops the motion across the top is chiefly the host's, so the barrier of the guest's own step may differ. In 15 cases, a search twice as hard from another seed moved 90 solution energies by a mean of 0.24 eV (31% of their mean size): 22 down and 14 up by over 0.1 eV, and at worst by 2.0. It moved 88 barriers by a mean of 0.29 eV (22% of their mean size): 22 down and 24 up by over 0.1 eV, and at worst by 2.5. It moved those 15 cases' mean barriers by a mean of 0.16 eV (12% of their mean size). Going from the one k-point to the mesh moved 1309 barriers of voids and vacancies by a mean of 0.05 eV (5% of their mean size), and a 3×3×3 mesh then moved 16 voids' barriers by a mean of 0.02 eV (1% of their mean size). VASP's r²SCAN, on the same structures, differed from 23 barriers by a mean of 0.005 eV (0.5% of their mean size). The test of a top's order left 13 voids' barriers unchanged, 12 of them in metallic glasses. Three more, in trial cells of nitrides, gave no comparison, as the repeat found a lower start. No larger cell was tried.", "the_host": {"cells": "3 periodic cells with no surface, chosen from four or five for a low energy and no strong Bragg peak, though so small a cell can be partly ordered or demixed. Learned potentials quenched them from the melt (NEP89, under 1 GPa, at about 100 K/ps; PET-MAD-S 1.6 at about 60 K/ps). The learned PET-MAD-S 1.6 annealed each briefly and kept whichever of 460 or more local disturbances, swaps of unlike atoms among them, lowered it, and r²SCAN relaxed it to about zero stress. Such a glass can still settle further, and a deposited film can be more porous, less pure or crystalline.", "atoms_in_a_cell": {"Ru": 70, "Ta": 30}, "in_r²SCAN_without_spin": {"density_g_cm3": 13.65, "one_cell's_rough_bulk_modulus_GPa": 280, "states_at_the_Fermi_level_per_eV_and_atom": 0.82, "mean_Bader_charges_e": {"Ru": -0.55, "Ta": 1.28}}}, "over_the_voids": {"solution_energy_eV": {"count": 6, "mean": {"r²SCAN": -0.45, "PBEsol": -0.44, "RPBE": -0.41}, "r²SCAN's_range": [-1.21, 0.51], "r²SCAN's_standard_error": 0.27, "methods'_agreement_beyond_0.05_eV": {"on_each_member's_sign": {"agree": 6, "disagree": 0}, "on_each_pair's_order": {"agree": 15, "disagree": 0}}}, "barrier_eV": {"count": 6, "mean": {"r²SCAN": 1.57, "PBEsol": 1.63, "RPBE": 1.49}, "r²SCAN's_range": [0.68, 3.27], "r²SCAN's_standard_error": 0.38, "methods'_agreement_beyond_0.05_eV": {"on_each_member's_sign": {"agree": 6, "disagree": 0}, "on_each_pair's_order": {"agree": 14, "disagree": 0, "too_close_to_tell": 1}}}, "top_over_the_element_eV": {"count": 6, "mean": {"r²SCAN": 1.12, "PBEsol": 1.19, "RPBE": 1.08}, "r²SCAN's_range": [0.16, 2.25], "r²SCAN's_standard_error": 0.34, "methods'_agreement_beyond_0.05_eV": {"on_each_member's_sign": {"agree": 6, "disagree": 0}, "on_each_pair's_order": {"agree": 15, "disagree": 0}}}}, "voids": [{"cell": 1, "doubts": ["Some of these results are doubtful; see the notes after them."], "solution_energy_eV": {"r²SCAN": 0.09, "PBEsol": 0.2, "RPBE": 0.11}, "barrier_eV": {"r²SCAN": 0.68, "PBEsol": 0.72, "RPBE": 0.62}, "top_over_the_element_eV": {"r²SCAN": 0.77, "PBEsol": 0.92, "RPBE": 0.73}, "end_over_start_eV": {"r²SCAN": 0.67, "PBEsol": 0.71, "RPBE": 0.62}, "log10_of_the_hop's_rate_per_s": {"100 °C": {"r²SCAN": 3.6, "PBEsol": 3.2, "RPBE": 4.5, "spread": 1.3}, "400 °C": {"r²SCAN": 8.0, "PBEsol": 7.8, "RPBE": 8.5, "spread": 0.7}}, "in_r²SCAN": {"start's_distance_from_the_void_Å": 2.1, "at_the_start": {"neighbours": {"Ru": {"count": 8, "shortest_Å": 2.31, "mean_Å": 2.55}, "Ta": {"count": 5, "shortest_Å": 3.07, "mean_Å": 3.3}}, "charge_e": 1.06, "volume_Å³": 8.9, "moment_μB": 0.0}, "host_atoms_displaced_over_1_Å_at_the_start": {"Ru": 3}, "rise_in_the_cell's_pressure_on_insertion_GPa": 2.6, "estimated_change_at_a_relaxed_volume_eV": {"solution_energy": -0.12, "barrier": -0.01}, "at_the_top": {"neighbours": {"Ru": {"count": 9, "shortest_Å": 2.23, "mean_Å": 2.77}, "Ta": {"count": 3, "shortest_Å": 2.7, "mean_Å": 2.79}}, "charge_e": 0.91, "volume_Å³": 9.4, "moment_μB": 0.0, "atoms_near": "Ru -1.08 -1.33 -1.43; Ru 2.16 0.53 -0.12; Ru -1.05 1.83 0.95; Ru -0.51 -2.17 1.27; Ta 0.65 -0.15 2.61; Ru -2.08 0.98 -1.54; Ta 0.42 0.99 -2.61; Ta -2.64 -0.41 1.01; Ru 2.15 -1.92 0.65; Ru 1.34 2.28 1.79; Ru 1.19 2.90 -0.83; Ru 2.26 -1.42 -2.13"}, "moving_most_across_the_top": "Ru, 2.2 Å from the guest", "at_the_end": {"neighbours": {"Ru": {"count": 7, "shortest_Å": 2.18, "mean_Å": 2.53}, "Ta": {"count": 4, "shortest_Å": 2.75, "mean_Å": 2.92}}, "charge_e": 0.87, "volume_Å³": 9.3, "moment_μB": 0.0}, "jump_Å": 2.52, "neighbours_left_behind": 7, "other_atoms_that_moved_over_1_Å": ["Ru 1.4"], "band": [[0.0, 0.0], [0.3, 0.19], [0.7, 0.35], [1.1, 0.64], [1.5, 0.75], [1.9], [2.1, 0.73], [2.5, 0.71]], "other_bands'_tops_eV": ["0.81", "0.81", "0.81", "0.90", "1.48 (unfinished)"], "moved_with_spin": true, "rise_in_the_cell's_pressure_from_start_to_top_GPa": 0.13}, "notes_on_the_results": {"doubts": ["The end lies under 0.05 eV below the top, on the band or in the single points, so the guest may fall straight back."]}}, {"cell": 1, "took_the_site_of_a_host_atom": "Ru", "solution_energy_eV": {"r²SCAN": 0.51, "PBEsol": 0.58, "RPBE": 0.47}, "barrier_eV": {"r²SCAN": 1.39, "PBEsol": 1.42, "RPBE": 1.35}, "top_over_the_element_eV": {"r²SCAN": 1.9, "PBEsol": 1.99, "RPBE": 1.81}, "end_over_start_eV": {"r²SCAN": -0.34, "PBEsol": -0.29, "RPBE": -0.29}, "log10_of_the_hop's_rate_per_s": {"100 °C": {"r²SCAN": -5.8, "PBEsol": -6.2, "RPBE": -5.3, "spread": 0.9}, "400 °C": {"r²SCAN": 2.8, "PBEsol": 2.5, "RPBE": 3.1, "spread": 0.6}}, "in_r²SCAN": {"start's_distance_from_the_void_Å": 1.6, "at_the_start": {"neighbours": {"Ru": {"count": 7, "shortest_Å": 2.39, "mean_Å": 2.64}, "Ta": {"count": 5, "shortest_Å": 2.8, "mean_Å": 3.16}}, "charge_e": 0.98, "volume_Å³": 10.4, "moment_μB": 0.0, "atoms_near": "Ru -1.32 1.75 0.95; Ru -1.45 -2.06 0.36; Ru 1.12 1.17 1.97; Ru -2.36 -0.11 -1.07; Ru 1.47 -1.46 1.63; Ru -0.21 0.95 -2.58; Ta -0.13 -1.86 -2.08; Ta 0.98 2.62 -0.37; Ru -0.74 -0.82 2.80; Ta 3.10 0.32 0.58; Ta 2.33 0.49 -2.33; Ru 1.15 -3.32 -0.01"}, "host_atoms_displaced_over_1_Å_at_the_start": {"Ru": 2, "Ta": 1}, "rise_in_the_cell's_pressure_on_insertion_GPa": 2.74, "estimated_change_at_a_relaxed_volume_eV": {"solution_energy": -0.13, "barrier": -0.04}, "at_the_top": {"neighbours": {"Ru": {"count": 8, "shortest_Å": 2.23, "mean_Å": 2.68}, "Ta": {"count": 4, "shortest_Å": 2.62, "mean_Å": 2.98}}, "charge_e": 0.9, "volume_Å³": 9.6, "moment_μB": 0.0, "atoms_near": "Ru 1.57 -0.73 1.40; Ru -0.11 -1.91 -1.27; Ru 0.02 2.21 -0.67; Ta -2.39 1.08 0.02; Ru 1.87 0.18 -1.83; Ru -0.93 0.22 -2.64; Ru -1.41 -0.03 2.46; Ta 0.64 1.93 2.08; Ta -1.84 -2.08 1.08; Ru 2.56 1.50 0.36; Ru -2.81 -1.29 -1.34; Ta 1.11 -3.15 0.62"}, "moving_most_across_the_top": "Ta, 4.5 Å from the guest", "at_the_end": {"neighbours": {"Ru": {"count": 9, "shortest_Å": 2.42, "mean_Å": 2.83}, "Ta": {"count": 5, "shortest_Å": 2.73, "mean_Å": 2.96}}, "charge_e": 0.98, "volume_Å³": 10.1, "moment_μB": 0.0}, "jump_Å": 3.0, "neighbours_left_behind": 7, "other_atoms_that_moved_over_1_Å": ["Ru 2.5", "Ru 2.4"], "band": [[0.0, 0.0], [0.3, 0.12], [0.6, 0.45], [0.6, 0.41], [0.8, 0.45], [1.6, 0.99], [2.0, 1.05], [2.2, 1.33], [2.3, 0.72], [2.4, 0.11], [3.0, -0.29]], "other_bands'_tops_eV": ["2.37 (unfinished)", "3.45 (unfinished)", "4.07 (unfinished)"], "moved_with_spin": false, "rise_in_the_cell's_pressure_from_start_to_top_GPa": 0.36}}, {"cell": 2, "solution_energy_eV": {"r²SCAN": -0.38, "PBEsol": -0.43, "RPBE": -0.35}, "barrier_eV": {"r²SCAN": 1.66, "PBEsol": 1.77, "RPBE": 1.6}, "top_over_the_element_eV": {"r²SCAN": 1.28, "PBEsol": 1.34, "RPBE": 1.25}, "end_over_start_eV": {"r²SCAN": 1.17, "PBEsol": 1.27, "RPBE": 1.16}, "log10_of_the_hop's_rate_per_s": {"100 °C": {"r²SCAN": -9.5, "PBEsol": -11.0, "RPBE": -8.7, "spread": 2.3}, "400 °C": {"r²SCAN": 0.7, "PBEsol": -0.1, "RPBE": 1.2, "spread": 1.3}}, "in_r²SCAN": {"start's_distance_from_the_void_Å": 0.7, "at_the_start": {"neighbours": {"Ru": {"count": 7, "shortest_Å": 2.3, "mean_Å": 2.79}, "Ta": {"count": 5, "shortest_Å": 2.63, "mean_Å": 2.84}}, "charge_e": 0.78, "volume_Å³": 10.4, "moment_μB": 0.0, "atoms_near": "Ru -1.56 0.32 -1.67; Ru 0.59 2.32 0.17; Ru -2.24 0.16 0.99; Ta 1.99 -0.18 1.72; Ru 0.78 -1.58 -2.09; Ta -1.26 -2.38 -0.69; Ta 2.33 1.01 -1.16; Ta -0.75 -1.74 2.24; Ru 0.92 -2.76 0.49; Ta -0.49 1.72 2.47; Ru -1.99 2.65 -0.04; Ru 2.98 -1.50 -0.51; Ru -0.31 2.63 -2.35"}, "host_atoms_displaced_over_1_Å_at_the_start": {"Ru": 1}, "rise_in_the_cell's_pressure_on_insertion_GPa": 2.24, "estimated_change_at_a_relaxed_volume_eV": {"solution_energy": -0.09, "barrier": -0.03}, "at_the_top": {"neighbours": {"Ru": {"count": 7, "shortest_Å": 2.25, "mean_Å": 2.76}, "Ta": {"count": 5, "shortest_Å": 2.62, "mean_Å": 2.9}}, "charge_e": 0.85, "volume_Å³": 10.2, "moment_μB": 0.0, "atoms_near": "Ru 1.81 0.44 -1.26; Ru -0.66 -2.18 0.44; Ru 0.44 -0.81 2.38; Ta 0.43 2.20 1.36; Ru -0.53 0.40 -2.58; Ta -2.44 -0.31 -1.07; Ta -2.12 -0.29 1.90; Ta 2.33 -1.79 0.17; Ru 2.59 0.42 1.48; Ru -2.37 1.90 0.62; Ta 0.73 2.86 -1.68; Ru -1.01 -2.47 -2.12"}, "moving_most_across_the_top": "Ru, 3.9 Å from the guest", "at_the_end": {"neighbours": {"Ru": {"count": 7, "shortest_Å": 2.36, "mean_Å": 2.65}, "Ta": {"count": 4, "shortest_Å": 2.69, "mean_Å": 2.87}}, "charge_e": 0.91, "volume_Å³": 10.0, "moment_μB": 0.0}, "jump_Å": 3.2, "neighbours_left_behind": 6, "other_atoms_that_moved_over_1_Å": ["Ru 2.1", "Ru 1.1"], "band": [[0.0, 0.0], [0.4, 0.34], [0.6, 0.73], [0.8, 0.86], [1.6, 1.27], [1.8, 1.32], [2.2, 1.66], [2.4, 1.72], [2.4], [2.7, 1.83], [3.2, 1.36]], "other_bands'_tops_eV": ["2.04 (unfinished)", "2.13 (unfinished)", "2.14 (unfinished)", "2.17 (unfinished)", "2.55 (unfinished)"], "moved_with_spin": false, "rise_in_the_cell's_pressure_from_start_to_top_GPa": 0.35}}, {"cell": 2, "took_the_site_of_a_host_atom": "Ru", "solution_energy_eV": {"r²SCAN": -1.03, "PBEsol": -1.08, "RPBE": -0.96}, "barrier_eV": {"r²SCAN": 3.27, "PBEsol": 3.34, "RPBE": 3.08}, "top_over_the_element_eV": {"r²SCAN": 2.25, "PBEsol": 2.26, "RPBE": 2.12}, "end_over_start_eV": {"r²SCAN": 0.2, "PBEsol": 0.19, "RPBE": 0.19}, "log10_of_the_hop's_rate_per_s": {"100 °C": {"r²SCAN": -31.3, "PBEsol": -32.2, "RPBE": -28.7, "spread": 3.5}, "400 °C": {"r²SCAN": -11.3, "PBEsol": -11.9, "RPBE": -9.9, "spread": 2.0}}, "in_r²SCAN": {"start's_distance_from_the_void_Å": 1.4, "at_the_start": {"neighbours": {"Ru": {"count": 10, "shortest_Å": 2.31, "mean_Å": 2.77}, "Ta": {"count": 4, "shortest_Å": 2.87, "mean_Å": 3.18}}, "charge_e": 1.06, "volume_Å³": 9.8, "moment_μB": 0.0, "atoms_near": "Ru -0.73 -2.20 -0.03; Ru 1.17 -1.20 1.84; Ru -0.20 2.51 0.30; Ru -2.47 0.89 0.21; Ru -1.48 -0.78 2.11; Ru 1.99 1.38 1.20; Ta 2.01 1.38 -1.52; Ru -1.09 1.85 -1.91; Ru 0.22 -0.04 -2.90; Ta -2.35 -0.64 -1.82; Ta 1.75 -2.00 -1.69; Ru 3.10 -0.63 0.09; Ru 0.36 1.04 3.16"}, "host_atoms_displaced_over_1_Å_at_the_start": {"Ru": 2}, "rise_in_the_cell's_pressure_on_insertion_GPa": 2.03, "estimated_change_at_a_relaxed_volume_eV": {"solution_energy": -0.07, "barrier": -0.09}, "at_the_top": {"neighbours": {"Ru": {"count": 8, "shortest_Å": 2.27, "mean_Å": 2.77}, "Ta": {"count": 4, "shortest_Å": 2.55, "mean_Å": 2.97}}, "charge_e": 0.88, "volume_Å³": 10.2, "moment_μB": 0.0, "atoms_near": "Ru 0.21 0.96 2.04; Ru 1.51 -0.20 -1.69; Ru -0.53 -1.87 1.29; Ta -2.43 -0.52 -0.53; Ta 2.14 1.74 -0.02; Ru -0.38 -2.40 -1.39; Ru -0.51 2.77 0.30; Ru -2.31 1.14 1.50; Ru 0.26 2.31 -2.23; Ta -0.88 -0.46 -3.08; Ta 2.07 -2.54 -0.62; Ru 3.18 -0.68 1.03"}, "moving_most_across_the_top": "the guest", "at_the_end": {"neighbours": {"Ru": {"count": 8, "shortest_Å": 2.42, "mean_Å": 2.59}, "Ta": {"count": 4, "shortest_Å": 2.88, "mean_Å": 3.0}}, "charge_e": 1.04, "volume_Å³": 9.4, "moment_μB": 0.0}, "jump_Å": 2.96, "neighbours_left_behind": 8, "other_atoms_that_moved_over_1_Å": ["Ru 2.6", "Ru 2.4"], "band": [[0.0, 0.0], [0.2, 0.47], [0.7, 2.3], [1.2, 3.28], [2.4, 2.72], [3.0, 0.75], [3.0, 0.25]], "other_bands'_tops_eV": ["3.45", "3.46", "4.20 (unfinished)"], "moved_with_spin": false, "rise_in_the_cell's_pressure_from_start_to_top_GPa": 0.99}}, {"cell": 3, "solution_energy_eV": {"r²SCAN": -0.68, "PBEsol": -0.69, "RPBE": -0.65}, "barrier_eV": {"r²SCAN": 0.84, "PBEsol": 0.77, "RPBE": 0.77}, "top_over_the_element_eV": {"r²SCAN": 0.16, "PBEsol": 0.08, "RPBE": 0.12}, "end_over_start_eV": {"r²SCAN": 0.62, "PBEsol": 0.59, "RPBE": 0.56}, "log10_of_the_hop's_rate_per_s": {"100 °C": {"r²SCAN": 1.5, "PBEsol": 2.5, "RPBE": 2.5, "spread": 1.0}, "400 °C": {"r²SCAN": 6.9, "PBEsol": 7.4, "RPBE": 7.4, "spread": 0.5}}, "in_r²SCAN": {"start's_distance_from_the_void_Å": 4.3, "at_the_start": {"neighbours": {"Ru": {"count": 10, "shortest_Å": 2.35, "mean_Å": 2.67}, "Ta": {"count": 3, "shortest_Å": 2.77, "mean_Å": 3.13}}, "charge_e": 1.07, "volume_Å³": 9.2, "moment_μB": 0.0, "atoms_near": "Ru -1.64 -0.07 -1.69; Ru -0.72 1.38 1.80; Ru -0.26 -1.34 2.03; Ru -0.94 -2.37 -0.31; Ru 2.55 -0.26 -0.25; Ru 1.38 2.26 0.18; Ru 1.28 1.16 -2.09; Ru 1.68 0.24 2.12; Ta 0.70 -1.34 -2.32; Ru 1.47 -2.72 0.53; Ru -0.69 2.76 -1.45; Ta -2.57 1.99 0.26; Ta -2.90 -0.55 1.60"}, "host_atoms_displaced_over_1_Å_at_the_start": {"Ru": 10, "Ta": 3}, "rise_in_the_cell's_pressure_on_insertion_GPa": 2.56, "estimated_change_at_a_relaxed_volume_eV": {"solution_energy": -0.12, "barrier": 0.0}, "at_the_top": {"neighbours": {"Ru": {"count": 9, "shortest_Å": 2.39, "mean_Å": 2.59}, "Ta": {"count": 4, "shortest_Å": 3.25, "mean_Å": 3.32}}, "charge_e": 1.09, "volume_Å³": 9.2, "moment_μB": 0.0, "atoms_near": "Ru -1.52 0.06 1.84; Ru 1.94 -1.48 -0.39; Ru 0.70 0.01 -2.37; Ru 1.00 -0.99 2.04; Ru -2.02 -0.99 -1.08; Ru 1.62 1.70 -0.83; Ru -1.24 1.76 -1.58; Ru 0.54 1.62 2.22; Ru -0.98 -2.43 1.46; Ta -1.01 3.04 0.56; Ta -0.04 -2.40 -2.27; Ta 2.92 0.99 1.22; Ta -3.25 1.02 0.20"}, "moving_most_across_the_top": "Ru, 2.5 Å from the guest", "at_the_end": {"neighbours": {"Ru": {"count": 9, "shortest_Å": 2.41, "mean_Å": 2.66}, "Ta": {"count": 3, "shortest_Å": 2.81, "mean_Å": 3.04}}, "charge_e": 1.06, "volume_Å³": 9.4, "moment_μB": 0.0}, "jump_Å": 2.26, "neighbours_left_behind": 6, "other_atoms_that_moved_over_1_Å": ["Ru 2.1", "Ru 1.7"], "band": [[0.0, 0.0], [0.1, 0.24], [0.6, 0.86], [1.1, 0.9], [1.3, 0.92], [1.6], [2.3, 0.71]], "other_bands'_tops_eV": ["1.00", "2.22 (unfinished)", "2.40 (unfinished)", "2.68 (unfinished)"], "moved_with_spin": false, "rise_in_the_cell's_pressure_from_start_to_top_GPa": -0.04}}, {"cell": 3, "solution_energy_eV": {"r²SCAN": -1.21, "PBEsol": -1.21, "RPBE": -1.07}, "barrier_eV": {"r²SCAN": 1.61, "PBEsol": 1.74, "RPBE": 1.52}, "top_over_the_element_eV": {"r²SCAN": 0.4, "PBEsol": 0.52, "RPBE": 0.45}, "end_over_start_eV": {"r²SCAN": 0.22, "PBEsol": 0.23, "RPBE": 0.2}, "log10_of_the_hop's_rate_per_s": {"100 °C": {"r²SCAN": -8.9, "PBEsol": -10.6, "RPBE": -7.6, "spread": 3.0}, "400 °C": {"r²SCAN": 1.1, "PBEsol": 0.1, "RPBE": 1.8, "spread": 1.7}}, "host_settled_by_eV": {"r²SCAN": 0.26}, "in_r²SCAN": {"start's_distance_from_the_void_Å": 1.1, "at_the_start": {"neighbours": {"Ru": {"count": 7, "shortest_Å": 2.32, "mean_Å": 2.71}, "Ta": {"count": 5, "shortest_Å": 2.72, "mean_Å": 2.92}}, "charge_e": 0.85, "volume_Å³": 10.2, "moment_μB": 0.0, "atoms_near": "Ru 1.88 1.06 0.85; Ru 0.61 -1.20 -1.91; Ru 0.54 -2.38 0.42; Ru -0.49 1.91 1.51; Ta -2.14 0.40 -1.63; Ta 0.07 -0.73 2.73; Ru -2.41 0.03 1.56; Ta -0.05 2.73 -0.99; Ta -2.18 -2.04 -0.18; Ru 2.87 -1.31 -0.17; Ta 2.46 0.85 -1.84; Ru -0.10 1.32 -3.05; Ru 2.59 -0.98 2.27"}, "host_atoms_displaced_over_1_Å_at_the_start": {"Ru": 6}, "rise_in_the_cell's_pressure_on_insertion_GPa": 1.63, "estimated_change_at_a_relaxed_volume_eV": {"solution_energy": -0.05, "barrier": -0.07}, "at_the_top": {"neighbours": {"Ru": {"count": 7, "shortest_Å": 2.31, "mean_Å": 2.7}, "Ta": {"count": 5, "shortest_Å": 2.84, "mean_Å": 3.02}}, "charge_e": 0.89, "volume_Å³": 10.6, "moment_μB": 0.0, "atoms_near": "Ru 0.16 -1.27 -1.92; Ru -1.57 1.49 0.98; Ru 0.80 1.66 1.68; Ru 0.04 -2.48 0.40; Ta 2.09 0.82 -1.74; Ta -0.56 -0.79 2.68; Ru 2.41 -1.54 -0.24; Ru 1.92 -0.88 2.09; Ta -0.62 2.73 -1.10; Ta -2.62 0.46 -1.54; Ta -2.66 -2.02 -0.20; Ru -0.62 1.22 -3.06"}, "moving_most_across_the_top": "Ru, 2.5 Å from the guest", "at_the_end": {"neighbours": {"Ru": {"count": 8, "shortest_Å": 2.34, "mean_Å": 2.68}, "Ta": {"count": 4, "shortest_Å": 2.58, "mean_Å": 2.92}}, "charge_e": 0.97, "volume_Å³": 9.9, "moment_μB": 0.0}, "jump_Å": 2.32, "neighbours_left_behind": 6, "other_atoms_that_moved_over_1_Å": ["Ru 2.6", "Ru 2.5"], "band": [[0.0, 0.0], [0.3, 0.63], [0.5, 1.46], [0.7, 1.12], [0.8, 1.09], [1.2, 1.08], [1.6, 0.74], [1.8, 0.62], [2.0, 0.51], [2.2, 0.45], [2.3, 0.26]], "other_bands'_tops_eV": ["1.48", "1.83 (unfinished)", "2.25 (unfinished)", "2.78 (unfinished)"], "moved_with_spin": false, "rise_in_the_cell's_pressure_from_start_to_top_GPa": 0.98}}], "run_times": ["a search for paths on the learned potential PET-MAD-S 1.6 (101 atoms): 4,942 s on 16 vCPUs (AMD EPYC).", "r²SCAN relaxations and elastic bands in our DFT code, for a guest in a void, 15 runs (101 atoms): 56 to 612 s each on one H100.", "searches for saddles and their ends with a learned potential, and not DFT, 7 runs (101 atoms): 52 to 196 s each on one shared H100.", "a search for paths on the learned potential PET-MAD-S 1.6, 2 runs (101 atoms): 2,451 to 2,800 s each on 4 vCPUs (AMD EPYC).", "searches for lower electronic states, and single points in r²SCAN, PBEsol and RPBE, in our DFT code, 8 runs (100 to 101 atoms): 56 to 181 s each on one H100.", "r²SCAN relaxation of an element's crystal in our DFT code (1 atoms): 10 s on 8 vCPUs (AMD EPYC).", "PBEsol relaxation of an element's crystal in our DFT code (1 atoms): 8 s on 8 vCPUs (AMD EPYC).", "RPBE relaxation of an element's crystal in our DFT code (1 atoms): 8 s on 8 vCPUs (AMD EPYC).", "searches for lower electronic states, and single points in r²SCAN, PBEsol and RPBE, in our DFT code, 2 runs (100 atoms): 44 to 48 s each on one H200."]}